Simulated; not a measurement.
{"material": "amorphous SiO₂/largely crystalline HfO₂ with an oxide layer of 75% Pr and 25% Gd", "family": "dipole layers between amorphous silica and largely crystalline hafnia", "design": {"dopant": "Pr", "codopant": "Gd", "share": 25}, "added_cations_1e14_per_cm2": {"Gd": 1.81, "Pr": 5.44}, "method": "Learned potentials made this structure. NEP89 quenched the two films, and PET-MAD relaxed them, and then, with every mass set to 25 u, melted the middle of the stack at 5000 K, held it at 3200 K for 4.5 ps, cooled it to 1400 K in 9 ps and then to 100 K, and relaxed it. r²SCAN in VASP at 420 eV (PAW, Γ point, dipole correction) then relaxed it for up to 12 steps, towards 0.12 eV/Å. Atoms tagged 0 stayed where the potentials put them, and those tagged 2 moved as one body. A threshold shift is the vacuum step of a blank, which is the same stack with a layer of HfO₂, less this stack's. The learned potential is poor for open 4f shells, so it melted Y in place of Gd, and only the DFT relaxation tells the two apart. There Gd is trivalent, with its 4f electrons held in the core, so their levels are left out of the gap. The learned potential is poor for open 4f shells, so it melted La in place of Pr, and only the DFT relaxation tells the two apart. There Pr is trivalent, with its 4f electrons held in the core, so their levels are left out of the gap. Our DFT code has no PAW file of Eu, Gd or Yb with 4f in the core, so VASP calculated these cells. The undoped ones are our DFT code's.", "check_against_measurements": "This method missed its check: for six elements, differences between mean shifts were 0.32 V off, where 0.25 was allowed and predicting no change gives 0.44. That supports a large change's direction, and not its size. The other quantities are unchecked. Measured with Gd alone, in other stacks: about −0.35 V from a cap of unknown dose, though +0.11 V without the gate's silicon overlayer (Caraveo-Frescas et al., Applied Physics Letters, 2012). No measured shift was compared for Pr.", "limits": "There is no silicon channel, gate metal or fixed charge, and the layer was put at the interface by hand. The potentials have no explicit long-range electrostatics. PET-MAD's energies favour large dipoles more than r²SCAN's do, so it probably exaggerates differences between layers. The slab's free faces can set its gap. The melt's height is fixed by an assumed volume for each oxide, which the added thickness mostly repeats.", "note": "This is one small glass. Its step scatters from glass to glass by 0.6 to 1.2 V, depending on the layer, so only the mean of many is a prediction. A state's shares are of its weight inside VASP's PAW spheres, and another division would give other shares.", "caution": "Some of these results are doubtful; see the notes after them.", "zero_of_the_shifts": "The blank only adds HfO₂ to HfO₂, which should shift nothing, yet its vacuum step lies 0.26 ± 0.05 V from that of the stack with no layer, for an unknown cause. So the zero of these shifts is unsure by about that much, and those from the blank were mostly more negative than the measured ones.", "threshold_shift_of_all_cells_V": {"mean": -0.551, "standard_error": 0.065, "cells": 128, "mean_from_the_stack_with_no_layer": -0.287}, "r2SCAN": {"vacuum_step_hafnia_less_silica_eV": -0.289, "slab_gap_eV": 3.734, "highest_filled_state_shares": {"O": 0.95, "Si": 0.0, "Hf": 0.05, "Gd": 0.0, "Pr": 0.0}, "lowest_empty_state_shares": {"O": 0.26, "Si": 0.01, "Hf": 0.32, "Gd": 0.22, "Pr": 0.19}, "threshold_shift_V": -1.128, "largest_force_left_eV_per_angstrom": 0.158, "dopants": {"Gd": {"effective_coordination_number": 4.78, "oxygen_bond_angstrom": 2.254, "share_of_its_oxygens_on_Si": 0.6, "share_of_its_oxygens_on_Hf": 0.4}, "Pr": {"effective_coordination_number": 5.51, "oxygen_bond_angstrom": 2.414, "share_of_its_oxygens_on_Si": 0.5, "share_of_its_oxygens_on_Hf": 0.46}}, "Si_O_Si_bridges": 41, "oxygens_on_one_Si": 14, "O_O_bonds": 0}, "structure_from_the_learned_potentials": {"cell_angstrom": [10.5, 10.5, 30.0], "elements": "O O O O O O Si O O O O O Si Si O O Si O O Si O O Si Si O O O Si O Si Si O O O O O Si O O O Si O O Si Si Si O Si Si Si Si Si O O Si Si O O O O O Si O O Si O O O O O O O Hf O Hf Hf O Hf Hf Hf O Hf O O O O O O O Hf Hf O Hf Hf O O O O Hf O O O Hf O O O O Hf O O O O O Hf O O O Hf Hf Hf O Hf O O O Hf Hf O O O O O O O O O O Hf Hf O O O Hf O O O O O O Gd Pr Pr Pr Pr O O Gd O O O O Pr O Pr", "tags": "11011101000011110100001111110101011001101010001011111001111110011000000121112121222212212121211121221121211211122111211112222122112212222121112211111111111111111111", "positions_angstrom": [[9.115, 3.96, 11.196], [1.165, 2.082, 14.396], [5.738, 10.232, 6.527], [10.327, 3.385, 16.189], [2.011, 7.914, 11.997], [1.238, 3.606, 11.897], [6.43, 6.566, 7.755], [4.643, 4.022, 13.136], [1.25, 0.537, 7.64], [0.655, 1.933, 5.52], [3.642, 8.702, 6.965], [6.142, 5.999, 9.277], [5.604, 4.78, 12.089], [5.107, 6.854, 10.235], [10.067, 1.333, 9.326], [4.285, 0.326, 10.981], [0.728, 7.141, 8.156], [2.282, 1.779, 9.73], [9.621, 7.134, 5.61], [8.644, 1.46, 8.495], [10.139, 5.967, 7.914], [3.02, 0.403, 5.847], [4.501, 8.206, 14.257], [1.45, 9.444, 11.635], [6.6, 10.241, 12.06], [7.972, 1.906, 12.243], [0.008, 6.041, 11.992], [7.054, 6.623, 13.965], [0.461, 9.756, 5.415], [5.17, 9.608, 11.743], [0.999, 1.764, 8.677], [4.587, 5.73, 11.25], [2.16, 6.698, 7.504], [0.935, 7.074, 9.736], [6.389, 3.695, 11.188], [4.944, 6.432, 7.041], [1.363, 0.512, 6.024], [7.777, 2.378, 9.518], [6.671, 2.915, 15.786], [7.773, 0.113, 8.268], [3.193, 0.381, 9.753], [8.379, 9.39, 6.098], [8.519, 7.129, 14.356], [7.14, 9.61, 7.155], [4.124, 10.233, 6.905], [3.674, 7.267, 7.676], [1.817, 4.537, 15.059], [10.28, 2.947, 6.505], [10.376, 4.415, 12.102], [7.19, 0.799, 13.137], [0.648, 7.319, 11.283], [7.83, 2.976, 11.024], [6.148, 7.995, 14.086], [0.056, 8.493, 7.561], [9.87, 8.713, 6.108], [0.529, 3.519, 14.771], [8.144, 0.117, 14.233], [1.59, 0.136, 12.667], [10.006, 4.257, 13.723], [6.787, 5.819, 12.584], [5.812, 1.381, 13.851], [9.252, 5.818, 6.558], [8.962, 2.128, 7.043], [5.546, 8.245, 10.957], [5.501, 1.867, 15.401], [9.746, 4.379, 5.914], [3.961, 7.389, 9.271], [6.796, 8.162, 7.819], [7.65, 5.815, 6.963], [4.055, 0.388, 8.398], [0.745, 3.134, 7.82], [10.412, 8.808, 11.419], [5.201, 6.633, 23.055], [7.036, 4.307, 18.739], [6.971, 4.586, 16.727], [8.786, 5.629, 19.174], [5.2, 2.749, 24.529], [6.955, 8.266, 20.358], [3.45, 4.045, 24.158], [1.632, 0.297, 19.356], [1.701, 2.75, 24.531], [6.952, 9.296, 24.156], [10.451, 0.266, 22.77], [6.95, 2.795, 22.574], [8.627, 5.712, 17.054], [5.203, 8.001, 24.526], [5.2, 10.441, 24.581], [3.169, 1.738, 18.902], [3.449, 2.794, 22.574], [1.659, 5.572, 19.444], [3.451, 9.295, 24.156], [8.678, 9.412, 20.515], [6.948, 4.045, 24.158], [10.422, 2.977, 20.468], [5.232, 9.32, 20.509], [1.692, 4.152, 20.87], [3.451, 0.267, 22.767], [7.249, 1.652, 18.894], [8.699, 6.631, 23.056], [10.454, 8.046, 22.57], [1.708, 9.388, 20.825], [8.774, 1.64, 20.902], [10.451, 9.293, 24.157], [3.159, 4.338, 18.787], [3.452, 5.518, 22.769], [0.047, 6.887, 18.907], [5.2, 1.709, 20.874], [1.7, 6.631, 23.054], [1.676, 1.623, 20.951], [8.706, 4.173, 20.617], [6.86, 6.779, 18.98], [8.701, 8.0, 24.527], [8.7, 10.442, 24.586], [7.025, 2.939, 20.418], [5.067, 6.835, 20.872], [3.22, 9.55, 18.81], [10.452, 2.793, 22.576], [8.808, 0.28, 18.922], [10.439, 8.278, 20.45], [3.43, 3.018, 20.484], [0.089, 9.574, 18.879], [5.202, 1.382, 23.056], [3.452, 8.044, 22.572], [1.7, 5.191, 24.582], [5.2, 5.191, 24.583], [5.088, 5.623, 19.133], [1.701, 1.381, 23.058], [8.702, 2.75, 24.531], [6.425, 5.62, 15.058], [5.179, 4.144, 20.464], [8.697, 5.191, 24.585], [6.949, 5.517, 22.769], [1.713, 6.892, 20.952], [6.954, 8.046, 22.571], [1.7, 8.0, 24.525], [6.953, 0.269, 22.768], [1.702, 10.441, 24.584], [3.471, 8.265, 20.465], [10.45, 4.045, 24.16], [4.014, 2.558, 15.457], [7.114, 9.449, 18.531], [8.74, 6.89, 20.841], [8.703, 1.383, 23.059], [10.448, 5.518, 22.771], [0.062, 1.658, 18.893], [1.724, 0.318, 16.912], [3.313, 6.921, 18.825], [4.254, 9.297, 13.05], [8.966, 10.463, 16.878], [4.089, 4.932, 15.059], [10.263, 6.308, 15.539], [2.808, 2.196, 12.714], [10.478, 0.003, 15.131], [5.231, 0.45, 18.815], [4.336, 8.854, 15.73], [0.067, 4.392, 18.896], [2.537, 8.751, 16.909], [3.71, 6.836, 14.216], [2.1, 9.764, 10.14], [5.656, 0.618, 16.41], [0.786, 8.311, 15.691], [7.123, 9.352, 16.116], [5.078, 5.155, 17.112], [2.002, 2.627, 17.072]]}, "structure_after_r2SCAN": {"cell_angstrom": [10.5, 10.5, 30.0], "elements": "O O O O O O Si O O O O O Si Si O O Si O O Si O O Si Si O O O Si O Si Si O O O O O Si O O O Si O O Si Si Si O Si Si Si Si Si O O Si Si O O O O O Si O O Si O O O O O O O Hf O Hf Hf O Hf Hf Hf O Hf O O O O O O O Hf Hf O Hf Hf O O O O Hf O O O Hf O O O O Hf O O O O O Hf O O O Hf Hf Hf O Hf O O O Hf Hf O O O O O O O O O O Hf Hf O O O Hf O O O O O O Gd Pr Pr Pr Pr O O Gd O O O O Pr O Pr", "tags": "11011101000011110100001111110101011001101010001011111001111110011000000121112121222212212121211121221121211211122111211112222122112212222121112211111111111111111111", "positions_angstrom": [[9.265, 3.885, 11.236], [1.068, 2.107, 14.622], [5.738, 10.232, 6.527], [10.178, 3.613, 16.259], [2.134, 7.892, 11.989], [1.358, 3.563, 12.084], [6.43, 6.566, 7.755], [4.763, 4.076, 13.208], [1.25, 0.537, 7.64], [0.655, 1.933, 5.52], [3.642, 8.702, 6.965], [6.142, 5.999, 9.277], [5.711, 4.856, 12.162], [5.131, 6.893, 10.24], [10.071, 1.316, 9.313], [4.359, 0.396, 10.991], [0.728, 7.141, 8.156], [2.295, 1.812, 9.689], [9.621, 7.134, 5.61], [8.644, 1.46, 8.495], [10.139, 5.967, 7.914], [3.02, 0.403, 5.847], [4.571, 8.297, 14.303], [1.553, 9.444, 11.743], [6.654, 10.263, 12.097], [7.965, 1.95, 12.323], [0.131, 6.006, 11.941], [7.137, 6.727, 14.066], [0.461, 9.756, 5.415], [5.228, 9.648, 11.724], [0.999, 1.764, 8.677], [4.684, 5.813, 11.33], [2.16, 6.698, 7.504], [0.941, 7.145, 9.728], [6.531, 3.826, 11.226], [4.944, 6.432, 7.041], [1.363, 0.512, 6.024], [7.815, 2.37, 9.568], [6.418, 3.129, 15.767], [7.773, 0.113, 8.268], [3.23, 0.446, 9.788], [8.379, 9.39, 6.098], [8.609, 7.221, 14.442], [7.14, 9.61, 7.155], [4.124, 10.233, 6.905], [3.674, 7.267, 7.676], [1.807, 4.564, 15.236], [10.28, 2.947, 6.505], [10.496, 4.398, 12.164], [7.21, 0.814, 13.199], [0.741, 7.327, 11.301], [7.911, 2.996, 11.073], [6.22, 8.096, 14.173], [0.056, 8.493, 7.561], [9.87, 8.713, 6.108], [0.483, 3.596, 14.88], [8.157, 0.152, 14.318], [1.702, 0.107, 12.817], [10.05, 4.356, 13.772], [6.862, 5.914, 12.692], [5.81, 1.339, 13.936], [9.252, 5.818, 6.558], [8.962, 2.128, 7.043], [5.595, 8.316, 10.88], [5.416, 1.91, 15.44], [9.746, 4.379, 5.914], [3.961, 7.389, 9.271], [6.796, 8.162, 7.819], [7.65, 5.815, 6.963], [4.055, 0.388, 8.398], [0.745, 3.134, 7.82], [10.515, 8.806, 11.542], [5.184, 6.651, 23.099], [7.067, 4.335, 18.803], [6.984, 4.667, 16.823], [8.775, 5.656, 19.27], [5.183, 2.767, 24.572], [6.934, 8.297, 20.431], [3.433, 4.063, 24.202], [1.624, 0.309, 19.408], [1.684, 2.768, 24.575], [6.935, 9.314, 24.2], [10.434, 0.285, 22.814], [6.933, 2.814, 22.618], [8.596, 5.837, 17.183], [5.186, 8.02, 24.57], [5.183, 10.46, 24.624], [3.151, 1.76, 18.956], [3.432, 2.813, 22.617], [1.641, 5.599, 19.514], [3.434, 9.314, 24.2], [8.642, 9.426, 20.595], [6.931, 4.064, 24.202], [10.41, 2.998, 20.533], [5.213, 9.326, 20.582], [1.683, 4.177, 20.924], [3.434, 0.286, 22.81], [7.217, 1.691, 18.988], [8.682, 6.65, 23.1], [10.437, 8.064, 22.614], [1.697, 9.404, 20.872], [8.79, 1.652, 20.94], [10.434, 9.311, 24.201], [3.099, 4.35, 18.809], [3.435, 5.536, 22.813], [0.033, 6.912, 18.993], [5.171, 1.745, 20.934], [1.683, 6.65, 23.098], [1.657, 1.639, 21.0], [8.697, 4.186, 20.689], [6.835, 6.799, 19.084], [8.684, 8.019, 24.571], [8.683, 10.46, 24.629], [7.003, 2.984, 20.476], [5.032, 6.85, 20.94], [3.219, 9.575, 18.881], [10.434, 2.811, 22.62], [8.762, 0.308, 19.021], [10.42, 8.309, 20.52], [3.403, 3.035, 20.528], [0.032, 9.636, 18.995], [5.185, 1.4, 23.099], [3.435, 8.063, 22.615], [1.683, 5.209, 24.625], [5.183, 5.21, 24.627], [5.07, 5.678, 19.211], [1.683, 1.4, 23.102], [8.685, 2.769, 24.575], [6.507, 5.761, 15.186], [5.152, 4.154, 20.473], [8.68, 5.21, 24.628], [6.932, 5.536, 22.812], [1.705, 6.915, 21.011], [6.937, 8.064, 22.614], [1.683, 8.018, 24.569], [6.936, 0.288, 22.812], [1.684, 10.459, 24.627], [3.448, 8.288, 20.529], [10.432, 4.064, 24.204], [3.873, 2.481, 15.361], [7.085, 9.494, 18.604], [8.728, 6.916, 20.908], [8.686, 1.401, 23.103], [10.431, 5.536, 22.814], [0.092, 1.724, 18.922], [1.683, 0.345, 17.016], [3.308, 6.939, 18.893], [4.306, 9.279, 13.013], [8.945, 10.544, 16.985], [4.152, 4.948, 15.164], [10.252, 6.334, 15.7], [2.868, 2.157, 13.052], [10.472, -0.007, 15.284], [5.2, 0.484, 18.948], [4.42, 9.08, 15.713], [0.061, 4.414, 18.964], [2.62, 8.792, 16.919], [3.762, 6.932, 14.42], [2.158, 9.834, 10.248], [5.649, 0.779, 16.56], [0.786, 8.35, 15.812], [7.061, 9.497, 16.193], [5.12, 5.268, 17.207], [1.799, 2.702, 17.242]]}, "notes_on_the_results": {"known_limit": "Where our DFT code holds a lanthanide's 4f shell in the core, it uses pslibrary's PAW files with an added f projector. That projector was set by agreement with VASP, so a repeat in VASP isn't wholly independent. "}, "run_times": ["melt and quench of 2 cells with the learned potential PET-MAD, 64 runs (164 atoms): 1,934 to 5,823 s each on 4 vCPUs (AMD EPYC, Intel Xeon).", "r²SCAN relaxation in VASP, 128 runs (164 atoms): 898 to 4,539 s each on 16 vCPUs (AMD EPYC, Intel Xeon).", "HSE06 single point in VASP, 4 runs (164 atoms): 1,324 to 2,390 s each on 16 vCPUs (AMD EPYC, Intel Xeon)."]}